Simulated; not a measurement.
{"material": "amorphous Sn₆₂Zn₂₄Hf₁₄ oxide", "family": "amorphous oxide semiconductors", "design": {"base": "Sn", "second": "Zn", "second_percent": 24, "third": "Hf", "third_percent": 14, "fourth": null, "fourth_percent": 0}, "nominal_atomic_percent": {"Hf": 5.07, "O": 63.77, "Sn": 22.46, "Zn": 8.7}, "method": "One cell of this glass, which learned potentials quenched from the melt and DFT then relaxed. One cell's values scatter about the glass's. Springs kept the hot anions from pairing. So fast a quench leaves more disorder than a real glass has, and the composition may really crystallise or unmix. VASP then calculated the cells in r²SCAN+rVV10 at one k-point, without spin. A cell counts as relaxed if no force is over 0.15 eV/Å. A learned potential proposes how the ions follow a strain or a field, and directions in which it slides are pinned. That can leave one cell's modulus a fifth too high. The moduli are Voigt's averages, an upper bound. Neighbours are counted within 1.32 times the cation's usual distance to its three nearest anions, and their means are over the cations. The mean bond length averages each kind of bond's median. The formation energy is from the elements' crystals and molecules, whose runs had their own cutoff and k-meshes, with no correction. The electrons' responses are plain r²SCAN's. The spectrum is of independent electrons on a finer mesh, with the empty bands raised by HSE06's shift. Tauc's line is fitted where α is 30,000 to 200,000 per cm, and no gap is given where it ends well below the cells' lowest transitions. The index is at 633 nm, from ε∞ in a finite field, with that spectrum's dispersion.", "check_against_measurements": {"summary": "Against measurements on dense films and bulk glasses of oxides and oxynitrides, this method's mean error, and its root-mean-square error in a change, were: density 1% low and 5% (45 cases); Young's modulus 18% low and 21% (29 cases); index 1% high and 3% (34 cases); dielectric constant κ 3% low and 37% (76 cases); Tauc gap 13% low and 23% (31 cases, and 1 with no value). Over amorphous materials of all sorts, they were 1% high and 2% for 50 bond lengths, and 1% high and 13% for 53 coordination numbers. No formation energy or thermal conductivity was compared.", "properties": {"density": {"bar": "met", "least_change_taken_as_resolved": "12%"}, "Young's modulus": {"bar": "missed, with an error in a change of 21% (23% among films), against a bar of 11% and 64% for predicting no change", "least_change_taken_as_resolved": "26%"}, "refractive index": {"bar": "missed, with an error in a change of 4.1% among films, against a bar of 3.5% and 19% for predicting no change", "least_change_taken_as_resolved": "7%"}, "dielectric constant κ": {"bar": "missed, with an error in a change of 37% (45% among films), against a bar of 15% and 90% for predicting no change", "least_change_taken_as_resolved": "57%"}, "mean bond length": {"bar": "missed, with an error in a change of 2.7% among films, against a bar of 2% and 22% for predicting no change", "least_change_taken_as_resolved": "4%"}, "mean coordination number": {"bar": "missed, with an error in a change of 13% (15% among films), against a bar of 10% and 69% for predicting no change", "least_change_taken_as_resolved": "17%"}}}, "atoms_in_the_cell": {"Hf": 5, "O": 62, "Sn": 22, "Zn": 8}, "density_g_per_cm3": 6.758, "youngs_modulus_gpa": 116.152, "mean_coordination": 5.486, "mean_bond_length_angstrom": 2.052, "formation_energy_ev_per_atom": -2.018, "bulk_modulus_gpa": 104.248, "shear_modulus_gpa": 44.188, "failures": [], "structure_from_the_learned_potential": {"cubic_cell_side_angstrom": 10.749, "positions_angstrom": {"Hf": [[3.04, 10.241, 7.461], [9.602, 2.652, 3.639], [8.847, 2.292, 7.463], [6.907, 2.107, 10.721], [10.393, 2.025, 10.73]], "O": [[7.351, 9.605, 2.844], [3.867, 9.601, 5.713], [9.795, 2.756, 5.657], [1.696, 3.298, 6.572], [4.115, 1.552, 7.023], [0.257, 1.225, 3.621], [3.944, 5.003, 2.992], [7.333, 8.686, 8.003], [4.435, 7.189, 5.073], [6.183, 4.152, 0.836], [8.119, 1.328, 3.96], [10.211, 1.307, 8.733], [8.616, 4.54, 2.988], [5.14, 7.188, 7.602], [1.389, 1.344, 0.674], [9.109, 0.224, 6.5], [7.681, 0.742, 8.691], [5.34, 3.788, 8.666], [1.403, 6.073, 6.776], [7.205, 7.356, 0.955], [3.084, 5.011, 8.922], [1.368, 0.207, 6.702], [1.482, 5.284, 1.255], [6.38, 0.014, 5.739], [3.889, 6.503, 0.4], [2.444, 2.264, 8.949], [0.16, 9.243, 9.093], [6.407, 6.392, 3.185], [10.378, 9.721, 1.518], [9.911, 9.371, 4.458], [1.792, 8.159, 0.825], [5.056, 9.931, 7.96], [10.184, 7.142, 1.945], [0.08, 6.569, 9.523], [1.761, 7.216, 3.64], [5.483, 9.167, 10.739], [3.213, 2.134, 3.381], [9.743, 8.258, 7.042], [9.829, 6.062, 5.21], [4.386, 4.804, 6.377], [10.236, 3.041, 1.702], [2.95, 10.276, 9.59], [8.223, 3.232, 9.434], [3.711, 3.245, 0.559], [6.945, 2.5, 6.792], [9.041, 5.348, 0.502], [8.113, 6.081, 8.125], [8.591, 1.144, 0.538], [6.159, 6.042, 9.663], [7.307, 8.297, 5.347], [5.995, 1.751, 1.664], [4.09, 8.247, 2.342], [0.162, 3.78, 9.964], [8.616, 9.018, 10.265], [1.841, 9.875, 3.549], [6.911, 5.54, 5.878], [2.512, 8.286, 7.673], [5.805, 3.51, 4.007], [9.862, 4.16, 7.56], [5.309, 1.383, 9.712], [0.409, 4.197, 3.866], [3.54, 0.156, 1.365]], "Sn": [[4.655, 3.047, 2.404], [5.913, 0.959, 7.712], [5.296, 5.43, 4.534], [0.277, 4.581, 5.868], [3.574, 9.065, 0.436], [4.621, 4.862, 10.325], [8.451, 6.896, 6.243], [7.402, 5.526, 1.702], [8.031, 10.153, 4.666], [6.105, 5.402, 7.703], [1.964, 0.876, 2.592], [9.351, 4.946, 9.326], [10.551, 8.25, 0.115], [2.865, 6.487, 2.107], [9.026, 9.892, 8.302], [3.46, 3.415, 7.566], [3.345, 1.354, 10.453], [10.455, 5.073, 2.136], [6.761, 7.987, 9.829], [0.687, 7.623, 7.838], [5.599, 8.751, 6.389], [0.351, 8.582, 3.078]], "Zn": [[3.295, 8.638, 4.159], [1.006, 1.833, 7.68], [6.562, 2.042, 4.921], [8.414, 10.151, 1.376], [1.606, 5.013, 10.09], [6.088, 8.225, 2.363], [3.344, 6.64, 6.747], [0.159, 0.147, 5.28]]}}, "structure_relaxed_by_dft": {"cubic_cell_side_angstrom": 10.724, "positions_angstrom": {"Hf": [[3.026, 10.226, 7.452], [9.555, 2.654, 3.624], [8.793, 2.31, 7.435], [6.887, 2.092, 10.656], [10.376, 2.028, 10.711]], "O": [[7.336, 9.581, 2.834], [3.837, 9.587, 5.696], [9.757, 2.764, 5.637], [1.67, 3.286, 6.566], [4.081, 1.53, 6.997], [0.253, 1.235, 3.61], [3.944, 4.998, 2.983], [7.35, 8.709, 7.973], [4.448, 7.175, 5.083], [6.158, 4.133, 0.847], [8.085, 1.329, 3.933], [10.143, 1.278, 8.709], [8.586, 4.514, 2.993], [5.193, 7.148, 7.6], [1.384, 1.323, 0.671], [9.05, 0.251, 6.476], [7.637, 0.774, 8.692], [5.321, 3.747, 8.649], [1.391, 6.061, 6.772], [7.22, 7.327, 0.929], [3.08, 5.007, 8.878], [1.329, 0.177, 6.712], [1.484, 5.263, 1.251], [6.333, 0.035, 5.698], [3.867, 6.491, 0.375], [2.43, 2.245, 8.931], [0.204, 9.247, 9.093], [6.4, 6.372, 3.175], [10.366, 9.708, 1.541], [9.87, 9.339, 4.468], [1.793, 8.138, 0.821], [5.046, 9.88, 7.935], [10.158, 7.122, 1.945], [0.088, 6.564, 9.513], [1.757, 7.189, 3.642], [5.495, 9.119, 10.701], [3.203, 2.123, 3.358], [9.759, 8.28, 7.03], [9.822, 6.102, 5.182], [4.385, 4.776, 6.356], [10.235, 3.044, 1.695], [2.957, 10.234, 9.57], [8.174, 3.26, 9.387], [3.683, 3.241, 0.552], [6.9, 2.514, 6.768], [9.037, 5.301, 0.515], [8.108, 6.137, 8.143], [8.578, 1.16, 0.535], [6.155, 5.996, 9.647], [7.288, 8.291, 5.331], [5.967, 1.738, 1.629], [4.089, 8.211, 2.338], [0.165, 3.758, 9.889], [8.619, 9.013, 10.243], [1.819, 9.845, 3.567], [6.936, 5.523, 5.869], [2.551, 8.248, 7.681], [5.789, 3.494, 3.999], [9.783, 4.189, 7.515], [5.266, 1.364, 9.68], [0.418, 4.2, 3.865], [3.526, 0.126, 1.373]], "Sn": [[4.646, 3.043, 2.391], [5.883, 0.943, 7.685], [5.298, 5.412, 4.531], [0.262, 4.585, 5.854], [3.587, 9.019, 0.428], [4.606, 4.842, 10.296], [8.448, 6.922, 6.244], [7.391, 5.503, 1.693], [8.001, 10.14, 4.654], [6.131, 5.344, 7.688], [1.954, 0.854, 2.591], [9.334, 4.957, 9.307], [10.539, 8.251, 0.127], [2.858, 6.469, 2.1], [9.037, 9.918, 8.296], [3.437, 3.396, 7.542], [3.334, 1.338, 10.441], [10.44, 5.066, 2.148], [6.771, 7.948, 9.768], [0.711, 7.625, 7.837], [5.565, 8.709, 6.354], [0.333, 8.545, 3.102]], "Zn": [[3.284, 8.607, 4.152], [0.981, 1.821, 7.678], [6.492, 1.994, 4.899], [8.394, 10.137, 1.368], [1.602, 5.008, 10.059], [6.091, 8.2, 2.336], [3.353, 6.588, 6.779], [0.153, 0.16, 5.265]]}}, "run_times": ["melt and quench on the learned potential PET-MAD-S 1.6 (with VASP's single points, to correct its pressure), 6 runs (97 to 102 atoms): 2,423 to 7,221 s each on 16 vCPUs (AMD EPYC, Intel Xeon).", "r²SCAN+rVV10 relaxation in VASP, 6 runs (97 to 102 atoms): 930 to 6,223 s each on 16 vCPUs (AMD EPYC, Intel Xeon).", "r²SCAN response to a field in VASP, 4 runs (97 to 102 atoms): 1,465 to 4,636 s each on 16 vCPUs (AMD EPYC, Intel Xeon).", "r²SCAN+rVV10 force constants in VASP, 4 runs (97 to 102 atoms): 1,616 to 9,602 s each on 16 vCPUs (AMD EPYC, Intel Xeon).", "r²SCAN+rVV10 elastic constants in VASP, 6 runs (97 to 102 atoms): 2,996 to 4,176 s each on 16 vCPUs (AMD EPYC).", "HSE06 levels in VASP, 4 runs (97 to 102 atoms): 258 to 360 s each on 16 vCPUs (AMD EPYC, Intel Xeon).", "r²SCAN optical spectrum in VASP, 4 runs (97 to 102 atoms): 1,646 to 2,402 s each on 16 vCPUs (AMD EPYC)."]}